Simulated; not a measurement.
{"formula": "Sr3SbBO3", "space_group": "P6_3/mmc", "property": "point defect", "of": {"defect": "F on O's site"}, "method": {"name": "r²SCAN supercell at one k-point, searched from several starting structures in PBEsol, corrected for its size, and set against HSE06's band edges", "program": "VASP 6.6.1, with our DFT code for the band edges and the permittivity, and pydefect 0.10.1 for the correction"}, "notes": ["Charges from +1 to −1 were calculated, in a supercell of 64 atoms whose images lie 10.7 Å apart. There, at one mean-value k-point, away from Γ, VASP relaxed ten defect structures with PBEsol, and then, with r²SCAN, the best at each charge that the defect held. A relaxation stops, often at its first step in the second functional, once it is predicted to gain under 4 meV more in the first or 8 meV in the second, and that gain is counted. One that runs out of steps may have up to 50 meV left. The size correction (after Kumagai and Oba) uses a static permittivity of 10.4 to 11.3 by axis.", "F₂ and O₂ are taken as no richer than at 1000 K and 1 bar, and all else is at 0 K.", "The remaining notes are on the crystal's structure and ground state.", "The gap in r²SCAN is typically 20 to 30% too narrow, by our tests.", "With spin–orbit coupling a gap in r²SCAN is usually too narrow, so it needn't be nearer the real one than the gap without."], "caution": "Some of these results are doubtful; see the notes after them.", "values": {"host_band_gap_eV": 2.93, "stable_charges": null, "transition_levels": [{"charges": "+1/0", "above_valence_band_eV": null, "below_conduction_band_eV": null}, {"charges": "0/-1", "above_valence_band_eV": null, "below_conduction_band_eV": null}], "formation_energy_with_fermi_level_at_valence_band_top_eV": {"+1": 0.06, "0": null, "-1": 4.93}, "formation_energy_with_fermi_level_in_mid_gap_eV": null, "growth_for_these_energies": {"favours_the_defect": "most", "chemical_potentials_from_elements_at_0_K_eV": {"F": -5.56, "O": -4.91}, "in_equilibrium_with": ["solid SrB₆ from the Materials Project", "solid Sr₅Sb₄ (structure by analogy)", "solid SrF₂ from the Materials Project", "solid Sr₅Sb₃F (structure by analogy)"]}, "unpaired_electrons": {"+1": 0, "0": 1, "-1": 0}}, "structure": {"cell": {"a": 5.344, "c": 13.673}, "sites": [["Sr", "2b", 0, 0, 0.25], ["Sr", "4f", "1/3", "2/3", 0.6112], ["Sb", "2a", 0, 0, 0], ["B", "2c", "1/3", "2/3", 0.25], ["O", "6h", 0.4829, 0.9658, 0.25]], "relaxed_in": "r²SCAN", "starting_structure": "a calculated one, made by putting other elements into a structure from the Materials Project or the Crystallography Open Database and relaxing it with the learned potential PET-OMat"}, "ground_state": {"method": "r²SCAN", "program": "our DFT code", "energy_above_hull_meV_per_atom": 0, "magnetic_order": "none"}, "notes_on_the_results": {"notes": ["Aligned by the mean electrostatic potential, HSE06's valence-band top lies 0.24 eV below r²SCAN's, and its conduction-band bottom 0.12 eV above r²SCAN's, whose gap is 2.57 eV with the supercell's settings. These values leave out spin–orbit coupling, which narrows the ground state's gap by 0.15 eV. Unless it is said below, a deep level stays put while those edges move, so its depth changes by that edge's shift.", "At a charge of +1, it has 1 B at 1.49 Å, where O had 1 B at 1.38 Å. At a charge of −1, it has 1 B at 2.29 Å, 4 Sr at 2.33 to 2.61 Å and 4 O at 2.68 to 2.74 Å, where O had 1 B at 1.38 Å, 2 O at 2.40 Å and 3 Sr at 2.55 to 2.68 Å, and lies 0.4 Å off the site, and one B atom has moved 0.8 Å away from the defect's site. At a charge of 0 the defect has the localised electron. 36% of its orbital is on one B, with 29% in all on two O and 8% on one F nearby. The B's 2 bonds to O, of 1.32 Å, lengthen by 0.05 Å, and its bond to F, of 1.49 Å, lengthens by 0.19 Å. The B moves 0.38 Å out of the plane of those three.", "The following capture's numbers are only for information, and aren't settled, since the energy of one of its two charges isn't. At a charge of 0 the defect can capture a hole from the valence-band top, which frees 2.34 eV. The atoms then move, by 2.9 amu^½ Å in mass-weighted distance, and give 1.45 eV to phonons, so the emission peaks at 0.89 eV. Of that relaxation, 0.18 eV is the correction for the cell's size, mostly for the ions' polarisation beyond it. The motion and its forces are only those within the cell. By the forces that set off that motion, the phonons' mean energy is 71 meV, and so the Huang–Rhys factor is 20. That makes the band 0.76 eV wide at half its height in the cold, and 0.81 eV at 300 K. The two states' parabolas cross 0.14 eV up, which is the classical barrier to capture without light. Any error in HSE06's gap passes into these energies.", "At a charge of 0 the electron is loosely trapped. In our tests such ones came out up to 1.1 eV deeper than in HSE06, so that charge's energy and levels aren't settled. That charge may be the lowest in mid-gap, so the energy there isn't settled.", "These numbers aren't settled, and are only for information. The charges that came out stable are +1, 0 and −1. With the Fermi level at the valence-band top, the formation energy came out at 2.40 eV at a charge of 0. A localised carrier's energy is from an orbital of the distorted cell without it, and moves with its band edge from r²SCAN to HSE06. Counted from the valence-band top, the runs put the level (+1/0) at 2.34 eV and the level (0/−1) at 2.53 eV. In mid-gap the formation energy came out at 1.52 eV.", "Only the nearest neighbours are listed, so longer bonds may be left out. HSE06 often makes so wide a gap too narrow, by a few tenths of an eV or, in the widest, by over 2 eV, so levels may lie further from one edge or both than is given, and one just inside the true gap may be missed. The edges' error also passes into the formation energies of charged states, and of those with a shallow or localised carrier."], "on_the_method": {"known_error": "Twenty donors' levels were 0.15 eV from measured ones on average, but the seven deeper than 0.1 eV were 0.4 off and the worst 1.4; formation energies were 0.5 eV off for Schottky and Frenkel pairs, nearly all in halides, and a like calculation of neutral oxygen vacancies was 0.8 eV off."}}, "run_times": {"this_property": ["Our DFT code, r²SCAN single point (16 atoms, 50 k-points): 6 s on 4 vCPUs (AMD EPYC 9R45).", "Our DFT code, HSE06 single point with band energies (16 atoms, 50 k-points, bands at 3 k-points): 56 s on 16 vCPUs (AMD EPYC).", "Our DFT code, r²SCAN single point with band energies (16 atoms, 108 k-points, bands at 4 k-points): 11 s on 4 vCPUs (Intel Xeon Platinum 8375C).", "Our DFT code, r²SCAN DFPT Γ-point phonons, permittivity and Born charges with their ground state (16 atoms, 50 k-points, further k-points of its own for the field's response): 5.2 min on 4 vCPUs (Intel Xeon Platinum 8175M).", "pydefect, finite-size charge corrections, 13 runs: 2 to 5 s each on 4 vCPUs (AMD EPYC), summing to 36 s.", "Its runs, timed or not, include those on the perfect crystal, and any on an element, but not those behind its hull of competing phases."]}}